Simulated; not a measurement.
{"formula": "Y3RuAl3", "space_group": "C2/m", "property": "Bader charges", "method": {"name": "r²SCAN, with Bader's analysis of the density", "program": "our DFT code", "known_error": "In our tests on over 100 crystals, our DFT code's and VASP's mean charges of an element differed by 0.01 e in the median, and by about 0.3 e at most, in perchlorates, where our DFT code's match a calculation with all the electrons."}, "notes": ["Sites are numbered by element in the order of the structure's list, and are given only where an element's atoms differ by 0.05 e or more.", "A Bader charge is not an oxidation state: in a salt it's usually smaller, and in an alloy it also counts how the atoms share the space.", "Our own script averages the atoms' charges, and gives any maximum of the density on a bond between two like atoms of a non-metal or metalloid to those atoms.", "Electrons between the atoms, as in an electride, count as an atom's unless the density has a maximum there."], "values": {"mean_charges_e": {"Y": 1.51, "Ru": -3.15, "Al": -0.46}, "charges_of_unlike_sites_e": {"Y1": 1.58, "Y2": 1.44, "Y3": 1.5, "Al1": 0.85, "Al2": -1.38, "Al3": -0.85}, "mean_basin_volumes_Å3": {"Y": 17.9, "Ru": 33.5, "Al": 24.1}}, "structure": {"cell": {"a": 11.237, "b": 3.895, "c": 15.177, "beta": 106.5}, "sites": [["Y", "4i", 0.0185, 0, 0.3867], ["Y", "4i", 0.1212, 0, 0.9218], ["Y", "4i", 0.2382, 0, 0.2403], ["Ru", "4i", 0.2782, 0, 0.6263], ["Al", "4i", 0.3225, 0, 0.466], ["Al", "4i", 0.4019, 0, 0.9247], ["Al", "4i", 0.4769, 0, 0.7709]], "relaxed_in": "r²SCAN", "starting_structure": "a calculated one from the Alexandria database"}, "ground_state": {"method": "r²SCAN", "program": "our DFT code", "energy_above_hull_meV_per_atom": 71, "magnetic_order": "none"}, "run_times": {"this_property": ["Our DFT code, r²SCAN single point with Bader charges (14 atoms, 324 k-points): 20 s on 16 vCPUs (Intel Xeon)."]}}